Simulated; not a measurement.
{"formula": "Hf2Co2PdAl5", "space_group": "P4/mbm", "property": "orbital make-up of the electronic states", "method": {"name": "r²SCAN, with Löwdin's projections of the states", "program": "our DFT code", "known_error": "In our tests on 61 crystals, our DFT code and VASP agreed within 0.05 eV on a centre and 1 point on a share nine times in ten, but another choice of orbitals often changes a share by 10 to 60% of itself, and typically moves a centre by 0.1 eV, or by 0.3 for an early metal's d and 0.7 for a metal's p."}, "notes": ["Our DFT code projects the states on free atoms' orbitals, made orthogonal by Löwdin's method, and our own script averages over energy, so counts and shares are approximate.", "A shell's centre is the mean energy of the middle 80% of its filled states, over all its element's atoms, and its marks are the means around their 10% and 90% points. Its count includes its share of the bonds, so a formally empty shell has one too.", "Energies are from the Fermi level, and states are counted down to −12 eV, or −17 for Hf 5d and Al 3p. A shell may have gaps between its marks, so its centre is a mean and needn't be a level. Weight in a distant band can pull a mark far out, and the centre too.", "Densities of states are of both spins, and are converged to about 5%, except beside narrow peaks and in dips. Those at the Fermi level are averaged over about 0.1 eV, so beside a steep edge they take in its tail.", "The rest of the states lies in shells that aren't named, such as most elements' outer s, or in no orbital, as between the atoms. Most metals' empty p shells aren't projected on, so their neighbours' counts and shares take in part of that weight.", "These states are calculated without spin–orbit coupling, which would split Hf 5d.", "The remaining notes are on the crystal's structure and ground state.", "r²SCAN puts the magnetic metals Cr, Fe and Co too low in energy beside many of their compounds, so one that has been made can seem unstable, most of all where that element is among its competing phases."], "values": {"filled_shells": {"Hf 5d": {"electrons_per_atom": 3.1, "centre_eV": -2.46, "lower_mark_eV": -5.8, "upper_mark_eV": -0.5}, "Co 3d": {"electrons_per_atom": 8.0, "centre_eV": -1.74, "lower_mark_eV": -3.4, "upper_mark_eV": -0.7}, "Pd 4d": {"electrons_per_atom": 9.3, "centre_eV": -3.55, "lower_mark_eV": -5.0, "upper_mark_eV": -1.6}, "Al 3p": {"electrons_per_atom": 2.3, "centre_eV": -3.66, "lower_mark_eV": -7.5, "upper_mark_eV": -0.7}}, "states_at_the_fermi_level_per_eV_per_atom": 0.34, "mean_states_per_eV_per_atom_in_ranges_from_the_fermi_level": {"−1.5 to 0 eV": 0.88, "−0.3 to 0 eV": 0.47, "0 to 0.3 eV": 0.34, "0 to 1.5 eV": 0.38}, "shares_at_the_fermi_level_percent": {"Al 3p": 31, "Hf 5d": 28, "Co 3d": 25, "Pd 4d": 7, "the rest": 9}, "states_at_the_fermi_level_per_eV_per_atom_of_its_element": {"Hf 5d": 0.47, "Co 3d": 0.42, "Pd 4d": 0.25, "Al 3p": 0.21}}, "structure": {"cell": {"a": 8.788, "c": 3.914}, "sites": [["Hf", "4g", 0.1765, 0.6765, 0], ["Co", "4g", 0.385, 0.885, 0], ["Pd", "2a", 0, 0, 0], ["Al", "2c", 0, 0.5, 0.5], ["Al", "8j", 0.0673, 0.2091, 0.5]], "relaxed_in": "r²SCAN", "starting_structure": "a calculated one from the Alexandria database"}, "ground_state": {"method": "r²SCAN", "program": "our DFT code", "energy_above_hull_meV_per_atom": 82, "magnetic_order": "none"}, "notes_on_the_results": {"notes": ["Within 1.5 eV of the Fermi level the density of states, per eV and atom and averaged over about 0.1 eV, is highest (1.41) at −1.15 eV. It stays above half of that from −1.93 to −0.38 eV, which reaches beyond those 1.5 eV. Within 1.5 eV of the Fermi level it is lowest (0.24) at +0.90 eV."]}, "run_times": {"this_property": ["Our DFT code, r²SCAN single point with density of states (20 atoms, 144 k-points, 1,088-point k-mesh for the density of states): 79 s on 16 vCPUs (Intel Xeon)."]}}